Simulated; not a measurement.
{"formula": "Sc4Au3Sn", "space_group": "R-3m", "property": "relaxed structure and formation energy", "method": {"name": "r²SCAN", "program": "our DFT code", "known_error": "On alloys and other crystals with few anions or none in our tests, it missed measured formation enthalpies by 0.05 eV per atom and volumes by 1.5% on average. Its competing phases and elements may have used any of our builds. Put on one zero, their energies agreed within 0.13 meV per atom in nine of ten, but about one magnetic run in fifty ended in another state."}, "notes": ["A learned potential took the relaxation's first steps, and DFT finished it. No distortion of lower symmetry was looked for, except any that an order of spins or orbitals brings, so the crystal may be unstable against one.", "The values with spin–orbit coupling rest on a further run, with no atom moved. All the others leave it out. In our tests on six compounds, our DFT code and VASP differed by 0.01 eV per atom on average in the coupling's effect on the formation energy.", "The hull is built from a list of measured and predicted phases of these elements, in the same method. Most of those were relaxed by a learned potential and then loosely by DFT, which in a few left the potential's cell as it was.", "In our tests the cohesive energies of 22 transition metals missed by 0.4 eV per atom on average, and a compound carries its elements' errors in proportion.", "The states at the Fermi level are averaged over about 0.1 eV.", "A label such as Sc1 counts that element's sites, in the structure's order.", "The formation energy is relative to hcp Sc (ferromagnetic in r²SCAN, unlike the real metal; the moments lower that metal by about 40 meV per Sc atom), fcc Au and grey Sn.", "Our list of phases has no other structure of this formula, so none was compared.", "r²SCAN puts grey tin, the reference for Sn, about 0.1 eV per atom too far below white tin, the metal (against the real difference in Mehl et al., arXiv:2010.07168). So a metal's formation energy can be about 0.1 eV too high for each Sn atom, as our fit to measured intermetallics also finds, with a wide scatter. That changes its energy above the hull only where elemental Sn is a competing phase."], "values": {"formation_energy_eV_per_atom": -0.788, "energy_above_hull_meV_per_atom": 50, "cohesive_energy_eV_per_atom": 4.49, "band_gap_eV": 0.0, "states_at_fermi_level_per_eV_per_atom": 0.48, "unenhanced_sommerfeld_coefficient_mJ_per_K2_per_mol_of_atoms": 1.14, "density_g_per_cm3": 9.05, "volume_Å3_per_atom": 20.4, "magnetic_order": "none", "formation_energy_with_spin_orbit_eV_per_atom": -0.809, "band_gap_with_spin_orbit_eV": 0.0, "states_at_fermi_level_with_spin_orbit_per_eV_per_atom": 0.53, "dimensions_of_bonding": 3, "is_polar": false, "nearest_neighbours_Å": {"Sc–Au": 2.78, "Sc–Sn": 3.0}, "neighbours": {"Sc1": "5 Au (1 at 2.95, 3 at 3.00 and 1 at 3.39 Å), 3 Sn at 3.00 Å and 6 Sc (3 at 3.41 and 3 at 3.57 Å)", "Sc2": "7 Au (1 at 2.78, 3 at 2.90 and 3 at 2.94 Å), 1 Sn at 3.10 Å and 6 Sc (3 at 3.39 and 3 at 3.41 Å)", "Au1": "8 Sc (6 at 2.94 and 2 at 2.95 Å) and 6 Au at 3.31 Å", "Au2": "8 Sc (7 at 2.78 to 3.00 and 1 at 3.39 Å) and 3 Au at 3.31 Å", "Sn": "8 Sc (6 at 3.00 and 2 at 3.10 Å) [cube]"}, "shortest_distances_of_other_pairs_Å": {"Au–Sn": 3.58}, "lowest_mixture_of_other_formulas": [{"formula": "ScAu", "space_group": "Cmcm", "share_of_atoms": 0.65, "formation_energy_eV_per_atom": -0.86, "structure_is_by_analogy": true}, {"formula": "Sc5Sn3", "space_group": "P6_3/mcm", "share_of_atoms": 0.2, "formation_energy_eV_per_atom": -0.753, "structure_is_from": "the Materials Project"}, {"formula": "ScAuSn", "space_group": "F-43m", "share_of_atoms": 0.15, "formation_energy_eV_per_atom": -0.852, "structure_is_from": "the Materials Project"}], "energy_above_that_mixture_meV_per_atom": 50}, "structure": {"cell": {"a": 4.808, "c": 24.451}, "sites": [["Sc", "6c", 0, 0, 0.1206], ["Sc", "6c", 0, 0, 0.3732], ["Au", "3a", 0, 0, 0], ["Au", "6c", 0, 0, 0.2594], ["Sn", "3b", 0, 0, 0.5]], "relaxed_in": "r²SCAN", "before_relaxation": {"source": "a calculated one from the Alexandria database", "space_group": "R-3m", "cell": {"a": 4.872, "c": 23.918}, "sites": [["Sc", "6c", 0, 0, 0.1212], ["Sc", "6c", 0, 0, 0.3715], ["Au", "3a", 0, 0, 0], ["Au", "6c", 0, 0, 0.2497], ["Sn", "3b", 0, 0, 0.5]]}}, "notes_on_the_results": {"notes": ["The ScAu in the mixture lies 5 meV per atom below a measured form, which is in space group Pm-3m (COD 1510291).", "No lower state came from starting with parallel or opposed spins."]}, "run_times": {"relaxation_and_ground_state": ["The learned potential PET-MAD, first guess at the structure, which DFT may not use (8 atoms): 13 s on 4 vCPUs (AMD EPYC).", "Our DFT code, r²SCAN single point, 8 runs (8 atoms): from 7 s (242 k-points, light settings) to 19 s (242 k-points, spin-polarised, light settings) on 4 vCPUs (AMD EPYC), summing to 1.7 min.", "Our DFT code, r²SCAN single point, 4 runs (16 atoms, spin-polarised, light settings): from 10 s (121 k-points) to 20 s (128 k-points) on 16 vCPUs (AMD EPYC), summing to 57 s.", "Our DFT code, r²SCAN relaxation (8 atoms, 256 k-points, 7 steps): 22 s on 4 vCPUs (AMD EPYC).", "Our DFT code, r²SCAN single point with band energies (8 atoms, 256 k-points, bands at 154 k-points): 9 s on 16 vCPUs (AMD EPYC).", "Our DFT code, r²SCAN single point with density of states (8 atoms, 108 k-points, 864-point k-mesh for the density of states): 18 s on 4 vCPUs (AMD EPYC).", "Our DFT code, r²SCAN+SOC single point with density of states (8 atoms, 108 k-points, 864-point k-mesh for the density of states): 19 s on 16 vCPUs (AMD EPYC).", "Together these used 33 vCPU-minutes."]}}